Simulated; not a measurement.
{"material": "amorphous W₄₆Ta₂₉N₁₅Co₁₀", "nominal_atomic_percent": {"Co": 10.0, "N": 15.0, "Ta": 29.0, "W": 46.0}, "how_its_cells_were_made": "The learned potential PET-OMat-S 1.0 cooled 6 melts of about 100 atoms (starting temperature 4500 K) at 98 to 99 K/ps, with its pressure corrected to DFT's, to 45% of their starting temperature, and then to 300 K in a few ps. VASP, in r²SCAN at one k-point, with collinear spin from a ferromagnetic start, then relaxed each glass's atoms and volume at 0 K. Springs keep nitrogen atoms from pairing while a cell is hot, so a real melt might lose that nitrogen as gas. So fast a quench leaves more disorder than a real glass has, and the composition may really crystallise or unmix.", "cell": "Number 2 of 5. One cell's values scatter about the glass's.", "atoms_in_the_cell": {"Co": 10, "N": 15, "Ta": 29, "W": 46}, "structure": {"method": "A learned potential's quench, relaxed in r²SCAN by VASP.", "cubic_cell_side_angstrom": 11.403, "positions_angstrom": {"Co": [[3.1, 7.71, 0.83], [2.96, 10.47, 8.13], [5.44, 7.4, 2.02], [0.7, 10.67, 7.08], [7.53, 5.8, 10.57], [10.72, 8.36, 2.62], [1.1, 9.68, 9.36], [6.63, 9.57, 3.83], [0.18, 5.69, 10.87], [0.49, 4.09, 3.18]], "N": [[7.22, 6.84, 7.61], [2.48, 9.56, 1.34], [9.99, 6.64, 8.14], [3.62, 10.05, 3.51], [1.78, 6.65, 3.58], [10.3, 0.3, 4.47], [0.28, 4.52, 9.16], [6.05, 4.58, 0.02], [9.39, 3.06, 10.81], [3.2, 5.03, 10.08], [6.13, 10.28, 0.09], [6.57, 3.02, 7.32], [6.42, 3.97, 2.86], [3.02, 4.6, 4.2], [9.43, 4.06, 3.37]], "Ta": [[0.76, 1.51, 4.69], [9.79, 4.1, 1.26], [2.77, 2.93, 2.98], [5.23, 0.89, 0.25], [3.09, 6.38, 5.31], [0.54, 5.77, 7.45], [5.31, 11.09, 6.47], [10.58, 4.07, 5.29], [9.5, 6.11, 3.34], [3.58, 5.89, 8.21], [6.8, 1.89, 5.54], [9.09, 8.57, 4.75], [2.33, 4.55, 0.49], [0.06, 3.0, 10.62], [6.54, 1.62, 8.81], [4.72, 6.13, 11.13], [7.08, 5.57, 1.67], [0.75, 8.61, 0.52], [8.49, 8.01, 9.12], [0.2, 9.91, 4.71], [7.9, 10.8, 7.54], [1.65, 8.34, 7.04], [8.8, 6.14, 6.45], [10.15, 0.73, 6.57], [6.85, 8.27, 0.01], [5.35, 10.1, 9.44], [2.77, 10.62, 10.95], [4.65, 9.69, 1.64], [2.26, 0.01, 2.57]], "W": [[10.39, 8.53, 7.07], [11.21, 7.75, 9.51], [6.63, 4.78, 8.4], [4.55, 3.18, 7.19], [5.48, 0.42, 3.38], [4.61, 8.5, 4.51], [3.82, 1.57, 5.02], [2.79, 10.5, 5.39], [7.39, 3.11, 11.02], [6.86, 8.56, 6.43], [5.7, 5.99, 6.21], [7.42, 10.84, 1.69], [11.32, 3.03, 7.68], [9.39, 1.62, 9.28], [8.19, 8.37, 2.29], [8.58, 3.27, 7.21], [10.2, 10.48, 8.99], [7.18, 2.13, 2.46], [7.84, 11.09, 10.35], [0.46, 2.05, 1.81], [9.51, 4.93, 9.24], [4.67, 3.47, 10.14], [0.1, 0.13, 0.0], [3.87, 1.16, 9.1], [2.07, 8.58, 3.15], [3.09, 8.2, 9.67], [9.57, 9.44, 0.12], [10.33, 10.88, 2.45], [8.2, 11.13, 4.69], [5.8, 7.4, 8.98], [9.63, 2.04, 3.49], [0.99, 0.84, 9.1], [6.86, 6.96, 4.13], [9.19, 1.22, 0.82], [2.56, 1.88, 0.09], [0.64, 6.26, 1.91], [0.2, 6.87, 4.85], [4.27, 8.53, 7.06], [2.29, 1.33, 7.01], [3.51, 5.89, 2.59], [5.0, 4.05, 4.33], [7.73, 4.24, 4.54], [2.08, 3.85, 5.84], [9.58, 6.8, 0.44], [2.27, 3.51, 8.9], [4.94, 3.49, 1.45]]}}, "density": {"method": "The volume that VASP's r²SCAN gave after the learned potential's quench.", "known_error": "Against 31 measured amorphous metals it was 3% high on average, and its root-mean-square error in a change was 9%.", "g_per_cm3": 16.2}}